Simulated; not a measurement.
{"formula": "TiN", "space_group": "Fm-3m", "property": "sound speeds, the Debye temperature, and rough estimates of the thermal conductivity", "method": {"name": "Christoffel's equation for sound, starting from the crystal as relaxed in PBEsol", "program": "dft", "run_in": "PBEsol", "by_quantity": ["Debye temperature, longitudinal speed of sound, transverse speed of sound: PBEsol, from the elastic constants"], "in_general": "The elastic constants, from strained cells in the ground state's own method, give the speeds and the Debye temperature. Cahill's model gives the conductivity of a glass, and Slack's formula a rough one for the crystal, with no scattering calculated and the anharmonicity guessed from Poisson's ratio. In our test on 51 measured crystals, with r²SCAN's elastic constants, Slack's was typically off by a factor of 2.6, either way. The ground state's own program gives the stresses. Our own scripts fit the elastic constants to them, and apply the published formulas."}, "values": {"longitudinal_sound_speed_of_a_polycrystal_in_km/s": 10.17, "shear_sound_speed_of_a_polycrystal_in_km/s": 6.05, "Debye_mean_of_the_sound_speeds_in_km/s": 6.67, "highest_sound_speed_in_any_direction_in_km/s": 10.83, "lowest_sound_speed_in_any_direction_in_km/s": 5.57, "acoustic_impedance_of_a_polycrystal_in_MRayl": 56.3, "Debye_temperature_from_the_elastic_constants_in_K": 945, "least_lattice_thermal_conductivity_at_300_K_by_Cahill's_model_in_W/(m_K)": 1.72, "lattice_thermal_conductivity_at_300_K_by_Slack's_formula_in_W/(m_K)": null}, "structure": {"cell": {"a": 4.204}, "sites": [["Ti", "4a", 0, 0, 0], ["N", "4b", 0.5, 0.5, 0.5]], "relaxed_in": "PBEsol", "starting_structure": "a measured one from the Crystallography Open Database"}, "notes_on_the_results": {"notes": ["Sound, from the elastic constants by the DFT code's PBEsol: in a polycrystal 10.17 km/s lengthwise and 6.05 in shear, from a bulk modulus of 302 GPa, a shear modulus of 202 GPa and a density of 5.53 g/cm³. Its acoustic impedance is 56.3 MRayl.", "The three waves' speeds in km/s are 10.83, 5.57 and 5.57 along a. Over all directions they range from 5.57 to 10.83.", "Debye temperature: 945 K, from a mean speed of 6.67 km/s, which is over the single crystal's directions and weights the slowest waves most.", "Cahill's model gives 1.72 W/(m K) at 300 K for the conductivity that its lattice would have as a glass, which is roughly the least that it could have.", "In PBEsol it is a metal, whose electrons carry and scatter heat, so Slack's estimate is left out."]}, "run_times": {"this_calculation": ["PBEsol relaxation in a fixed cell for the elastic constants, 2 runs (2 atoms, 27×27×27 k-mesh, 1 step): 3 s each on 16 vCPUs (AMD EPYC)."]}}